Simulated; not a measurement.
{"property": "binding energies and charge levels of a defect pair", "host": "monoclinic HfO₂", "formula": "HfO2", "space_group": "P2_1/c", "defect": "Ta on a site of Hf next to an interstitial N", "symbol": "Ta_Hf–N_i", "method": "The defects' values and the gaps are calculated by DFT, and not measured. The main ones are the hybrid HSE06's, with PBE0's and r²SCAN's beside them where those were obtained. The program is the DFT code, a plane-wave PAW code, at 420 eV, with one mean-value k-point in each supercell. In every functional the cell is held at r²SCAN's lattice, and the host's sites and the distances between them are r²SCAN's. At each charge r²SCAN relaxed many starts in the small cell (sites, bonds made or broken, spins and random moves), and the best of those in the main cell. HSE06 then relaxed the best few at the charges that might be stable, with further starts where a carrier might settle on one atom. PBE0, whose gap is wider, relaxed HSE06's lowest states again. Charged cells have Kumagai and Oba's correction (Phys. Rev. B 89, 195205), by our own code, with the static permittivity. Band edges are the perfect crystal's in the same functional, a hybrid's from a coarse mesh plus r²SCAN's change to a fine one, and they aren't shifted to the measured gap. As a check of the size, r²SCAN's lowest structures were relaxed again in the large cell. There is no spin–orbit coupling, dispersion term or vibrational energy. Each run's spin is collinear and fixed. Open shells with no net spin were tried only on dangling bonds in a covalent crystal, or where some moments had turned over by themselves. Holes on separate anions were mostly tried only with parallel spins, so their net spin is undecided.", "known_error": "Against 60 measured levels of pairs, most of them in Si and none a deep one in an oxide, this method's HSE06 missed by 0.09 eV on average and by at most 0.42, so close levels or spins may be in the wrong order, and 14 of the 60 came out metastable or at or beyond a band's edge. Against 18 measured binding energies HSE06 missed by 0.21 eV on average and by at most 0.74, nearly always binding too strongly. Other functionals' values weren't checked against measurements. Levels in wide-gap oxides and nitrides are probably less sure, since they move with the share of exact exchange. The large cell moved about 95% of r²SCAN's levels and bindings by 0.09 eV or less, though it tends to move a layered host's further. Searching 61 defects again, with three times the random moves, found a lower state in HSE06 for 5 of them, by 0.2 to 0.5 eV, and at 7 of 183 stable charges.", "definitions": "The two parts are nearest neighbours of their kinds of site, and an interstitial lies beside its partner or on an atom beside it. A binding energy is the separate parts' energy less the pair's, so it's positive where they attract. At a fixed charge the parts share it in the cheapest way that their counted states allow, which may leave a hole (h⁺) or an electron (e⁻) to the crystal. At a given Fermi level each has its own stable charge, and electrons come and go at that level. A neutral defect is the lowest of its neutral state and its charged ones with their carriers given to the crystal, at the band's edge or self-trapped. Each charge has the lowest sites, shape and spin that were found for it, so a level may join states on unlike sites. Levels are thermodynamic. Stable charges, structures and unlabelled values are HSE06's. A level at or just beyond an edge is of a localised state, and may lie inside the real gap, above all where HSE06's is too narrow. Another functional's values are for the same charges, from its own valence band, and may lie outside its own gap. They're left out where no such state was obtained in it, or its lowest isn't counted. A state isn't counted if a carrier has over 30% of its weight spread on the far half of the atoms, so shallow, hydrogen-like levels are missing, and such a donor or acceptor shows as charged across the gap. Nor is one in which the host breaks down at an extreme charge, by joining its anions with more holes than the parts bring or by further atoms leaving their sites, though most that have a milder charge's shape do count, as do most pairs with v_O at +2. Such states weren't searched in full. A state's energy is its cell's less the perfect cell's, with its electrons exchanged at the valence band's top and no reservoir for its atoms. Its nearest atoms are in Å from its middle. An atom's moment is the spin in its share of the cell, which can be a neighbour's dangling bond's. A small v is a vacancy.", "notes_with_values_in_HSE06_unless_they_name_another_method": ["Some of these results are doubtful; see the notes after them."], "band_gap_eV": {"HSE06": 5.69, "PBE0": 6.45, "r2SCAN": 4.59}, "binding_energies": {"at_fixed_charge": [{"reaction": "Ta_Hf(+1) + N_i(+3) → Ta_Hf–N_i(+4)", "binding_eV": {"HSE06": -0.14, "PBE0": -0.15, "r2SCAN": -0.41, "r2SCAN_in_the_large_cell": -0.41}}, {"reaction": "Ta_Hf(+1) + N_i(+2) → Ta_Hf–N_i(+3)", "binding_eV": {"HSE06": -0.36, "PBE0": -0.37, "r2SCAN": -0.37, "r2SCAN_in_the_large_cell": -0.37}}, {"reaction": "Ta_Hf(+1) + N_i(+1) → Ta_Hf–N_i(+2)", "binding_eV": {"HSE06": -0.17, "PBE0": -0.17, "r2SCAN": -0.18, "r2SCAN_in_the_large_cell": -0.18}}, {"reaction": "Ta_Hf(+1) + N_i(-1) → Ta_Hf–N_i(0)", "binding_eV": {"HSE06": 0.55, "PBE0": 0.55, "r2SCAN": 0.49, "r2SCAN_in_the_large_cell": 0.49}}, {"reaction": "Ta_Hf(+1) + N_i(-3) → Ta_Hf–N_i(-2)", "binding_eV": {"HSE06": 1.1, "PBE0": 1.1, "r2SCAN": 1.06, "r2SCAN_in_the_large_cell": 1.08}}, {"reaction": "Ta_Hf(0) + N_i(-3) → Ta_Hf–N_i(-3)", "binding_eV": {"HSE06": 0.36, "PBE0": 0.36, "r2SCAN": 0.36, "r2SCAN_in_the_large_cell": 0.35}}, {"reaction": "Ta_Hf(-1) + N_i(-3) → Ta_Hf–N_i(-4)", "binding_eV": {"HSE06": -0.11, "PBE0": -0.12, "r2SCAN": -0.11, "r2SCAN_in_the_large_cell": -0.16}}], "by_fermi_level_in_HSE06": [{"fermi_level": "the host's own trapped hole's", "reaction": "Ta_Hf(+1) + N_i(+3) → Ta_Hf–N_i(+4)", "binding_eV": {"HSE06": -0.14}}, {"fermi_level": "mid-gap", "reaction": "Ta_Hf(+1) + N_i(-1) → Ta_Hf–N_i(0)", "binding_eV": {"HSE06": 0.55}}, {"fermi_level": "the conduction band's bottom", "reaction": "Ta_Hf(-1) + N_i(-3) → Ta_Hf–N_i(-4)", "binding_eV": {"HSE06": -0.11}}], "between_neutral_defects_in_HSE06": {"binding_eV": {"HSE06": 2.53}, "with_their_carriers_in_the_crystal": []}}, "stable_charges_in_HSE06": [4, 3, 2, 0, -2, -3, -4], "charge_transition_levels": [{"transition": "(+4/+3)", "above_valence_band_eV": {"HSE06": 1.16, "PBE0": 1.52, "r2SCAN": 0.21, "r2SCAN_in_the_large_cell": 0.22}, "below_conduction_band_in_HSE06_eV": 4.53}, {"transition": "(+3/+2)", "above_valence_band_eV": {"HSE06": 1.8, "PBE0": 2.18, "r2SCAN": 0.99, "r2SCAN_in_the_large_cell": 0.99}, "below_conduction_band_in_HSE06_eV": 3.89}, {"transition": "(+2/0)", "above_valence_band_eV": {"HSE06": 2.18, "PBE0": 2.57, "r2SCAN": 1.41, "r2SCAN_in_the_large_cell": 1.41}, "below_conduction_band_in_HSE06_eV": 3.51}, {"transition": "(0/-2)", "above_valence_band_eV": {"HSE06": 3.48, "PBE0": 3.87, "r2SCAN": 2.64, "r2SCAN_in_the_large_cell": 2.63}, "below_conduction_band_in_HSE06_eV": 2.2}, {"transition": "(-2/-3)", "above_valence_band_eV": {"HSE06": 5.3, "PBE0": 5.69, "r2SCAN": 4.56, "r2SCAN_in_the_large_cell": 4.59}, "below_conduction_band_in_HSE06_eV": 0.39}, {"transition": "(-3/-4)", "above_valence_band_eV": {"HSE06": 5.65, "PBE0": 6.06, "r2SCAN": 4.81, "r2SCAN_in_the_large_cell": 4.85}, "below_conduction_band_in_HSE06_eV": 0.04}], "levels_of_metastable_charges_between": [{"transition": "(+2/+1)", "above_valence_band_eV": {"HSE06": 2.25, "r2SCAN": 1.43}, "below_conduction_band_in_HSE06_eV": 3.43}, {"transition": "(+1/0)", "above_valence_band_eV": {"HSE06": 2.11, "r2SCAN": 1.39}, "below_conduction_band_in_HSE06_eV": 3.58}, {"transition": "(0/-1)", "above_valence_band_eV": {"HSE06": 4.18, "r2SCAN": 3.19}, "below_conduction_band_in_HSE06_eV": 1.51}, {"transition": "(-1/-2)", "above_valence_band_eV": {"HSE06": 2.79, "r2SCAN": 2.09}, "below_conduction_band_in_HSE06_eV": 2.9}], "parts_alone": {"Ta_Hf": {"stable_charges_in_HSE06": [1, 0, -1], "charge_transition_levels": [{"transition": "(+1/0)", "above_valence_band_eV": {"HSE06": 4.55, "PBE0": 4.95, "r2SCAN": 3.86, "r2SCAN_in_the_large_cell": 3.86}, "below_conduction_band_in_HSE06_eV": 1.13}, {"transition": "(0/-1)", "above_valence_band_eV": {"HSE06": 5.18, "PBE0": 5.58, "r2SCAN": 4.34, "r2SCAN_in_the_large_cell": 4.34}, "below_conduction_band_in_HSE06_eV": 0.51}]}, "N_i": {"stable_charges_in_HSE06": [3, 2, 1, 0, -1, -3], "charge_transition_levels": [{"transition": "(+3/+2)", "above_valence_band_eV": {"HSE06": 0.93, "PBE0": 1.31, "r2SCAN": 0.24, "r2SCAN_in_the_large_cell": 0.25}, "below_conduction_band_in_HSE06_eV": 4.75}, {"transition": "(+2/+1)", "above_valence_band_eV": {"HSE06": 2.0, "PBE0": 2.38, "r2SCAN": 1.19, "r2SCAN_in_the_large_cell": 1.19}, "below_conduction_band_in_HSE06_eV": 3.69}, {"transition": "(+1/0)", "above_valence_band_eV": {"HSE06": 2.51, "PBE0": 2.89, "r2SCAN": 1.64, "r2SCAN_in_the_large_cell": 1.66}, "below_conduction_band_in_HSE06_eV": 3.18}, {"transition": "(0/-1)", "above_valence_band_eV": {"HSE06": 2.57, "PBE0": 2.96, "r2SCAN": 1.85, "r2SCAN_in_the_large_cell": 1.84}, "below_conduction_band_in_HSE06_eV": 3.12}, {"transition": "(-1/-3)", "above_valence_band_eV": {"HSE06": 3.76, "PBE0": 4.15, "r2SCAN": 2.92, "r2SCAN_in_the_large_cell": 2.92}, "below_conduction_band_in_HSE06_eV": 1.93}], "levels_of_metastable_charges_between": [{"transition": "(-1/-2)", "above_valence_band_eV": {"HSE06": 4.48, "r2SCAN": 3.51}, "below_conduction_band_in_HSE06_eV": 1.21}, {"transition": "(-2/-3)", "above_valence_band_eV": {"HSE06": 3.04, "r2SCAN": 2.33}, "below_conduction_band_in_HSE06_eV": 2.65}]}}, "states": [{"method": "HSE06", "charge": 4, "stable_for_fermi_levels_eV": [0.0, 1.16], "net_spin_μB": 0, "structure": "One Ta lies between the sites, with 6 O at 1.90 to 2.19 Å and 1 N at 2.36 Å. One N lies 0.98 Å from a 7-fold site of Hf, with 3 O at 1.38 to 1.40 Å, 1 Ta at 2.36 Å and 2 Hf at 2.82 to 2.87 Å. Those two atoms are 2.36 Å apart.", "energy_eV": {"HSE06": 5403.458}, "of_which_Kumagai_Oba_correction_eV": 1.36, "nearest_atoms": ["Ta -0.57 -0.11 1.03", "N 0.57 0.11 -1.03", "O -0.28 0.54 -2.02", "O 1.14 -1.11 -1.39", "O 1.62 1.04 -1.13", "O -1.00 1.67 0.53", "O -1.60 -0.90 -0.36", "O 0.86 -1.40 1.33", "O -1.24 0.63 2.86", "O -1.72 -1.58 2.01", "O 1.17 1.08 1.60", "Hf 2.99 -0.33 -2.41", "Hf 0.68 2.35 -2.82"], "next_state_found": {"method": "HSE06", "higher_by_eV": {"HSE06": 0.33}, "net_spin_μB": 0, "structure": "One Ta lies between the sites, with 6 O at 1.91 to 2.17 Å and 1 N at 2.36 Å. One N lies 0.96 Å from a 7-fold site of Hf, with 2 O at 1.24 to 1.27 Å, 1 Ta at 2.36 Å and 1 Hf at 2.81 Å. Those two atoms are 2.36 Å apart."}}, {"method": "HSE06", "charge": 3, "stable_for_fermi_levels_eV": [1.16, 1.8], "net_spin_μB": 1, "structure": "One Ta lies on a 7-fold site of Hf, with 7 O at 1.96 to 2.25 Å and 1 N at 2.35 Å. One N lies between the sites, with 2 O at 1.33 to 1.35 Å, 1 Ta at 2.35 Å and 3 Hf at 2.61 to 2.94 Å. Those two atoms are 2.35 Å apart. Its largest moments, in μB, are 0.66 on N, 0.15 on O and 0.12 on O.", "energy_eV": {"HSE06": 5404.617}, "of_which_Kumagai_Oba_correction_eV": 0.816, "nearest_atoms": ["Ta 0.60 0.20 -0.99", "N -0.60 -0.20 0.99", "O -0.92 0.67 1.95", "O -1.24 -1.36 1.23", "O -0.41 1.79 -0.47", "O -0.97 -0.92 -1.34", "O -0.05 0.79 -2.86", "O 1.38 -1.30 0.28", "O 2.17 1.26 -1.94", "O 1.75 1.20 0.57", "O 1.71 -1.31 -2.24", "Hf -2.97 -0.21 2.10", "O 0.89 -1.36 2.96", "Hf 0.33 2.51 1.51", "Hf 0.38 -2.91 1.58"], "next_state_found": {"method": "HSE06", "higher_by_eV": {"HSE06": 0.14}, "net_spin_μB": 1, "structure": "One Ta lies on a 7-fold site of Hf, with 7 O at 1.92 to 2.23 Å. One N lies between the sites, with 2 O at 1.34 to 1.35 Å and 3 Hf at 2.40 to 2.91 Å. Those two atoms are 2.94 Å apart. Its largest moments, in μB, are 0.67 on N, 0.15 on O and 0.10 on O."}}, {"method": "HSE06", "charge": 2, "stable_for_fermi_levels_eV": [1.8, 2.18], "net_spin_μB": 0, "structure": "One Ta lies on a 7-fold site of Hf, with 7 O at 1.95 to 2.29 Å and 1 N at 2.39 Å. One N lies between the sites, with 2 O at 1.43 to 1.47 Å, 1 Hf at 2.17 Å and 1 Ta at 2.39 Å. Those two atoms are 2.39 Å apart.", "energy_eV": {"HSE06": 5406.415}, "of_which_Kumagai_Oba_correction_eV": 0.356, "nearest_atoms": ["Ta 0.77 0.18 -0.90", "N -0.77 -0.18 0.90", "O -1.00 -1.52 1.33", "O -0.59 0.62 2.11", "O -0.19 1.80 -0.40", "O -0.73 -0.99 -1.34", "O 0.16 0.79 -2.78", "O 1.57 -1.28 0.36", "O 2.37 1.25 -1.87", "Hf -2.60 -0.16 2.07", "O 1.97 1.19 0.65", "O 1.94 -1.32 -2.17", "O -3.16 1.30 0.65", "O -3.49 -1.28 0.44", "Hf -2.01 -2.46 -0.59"], "next_state_found": {"method": "HSE06", "higher_by_eV": {"HSE06": 0.03}, "net_spin_μB": 0, "structure": "One N lies between the sites, with 2 O at 1.43 to 1.47 Å and 2 Hf at 2.16 to 2.46 Å. One Ta lies on a 7-fold site of Hf, with 7 O at 1.93 to 2.15 Å. Those two atoms are 3.11 Å apart."}}, {"method": "HSE06", "charge": 1, "stable_for_fermi_levels_eV": null, "net_spin_μB": 1, "structure": "One O lies between the sites, with 1 N at 1.33 Å, 1 Ta at 2.03 Å, 6 O at 2.36 to 2.82 Å and 3 Hf at 2.53 to 2.89 Å. One N lies on a 3-fold site of O, with 1 O at 1.33 Å, 1 Ta at 2.10 Å and 2 Hf at 2.20 to 2.44 Å. One Ta lies on a 7-fold site of Hf, with 7 O at 2.00 to 2.27 Å and 1 N at 2.10 Å. Its largest moments, in μB, are 0.54 on N and 0.34 on O.", "energy_eV": {"HSE06": 5408.669}, "of_which_Kumagai_Oba_correction_eV": 0.096}, {"method": "HSE06", "charge": 0, "stable_for_fermi_levels_eV": [2.18, 3.48], "net_spin_μB": 0, "structure": "One O lies between the sites, with 1 N at 1.46 Å, 1 Ta at 2.01 Å, 2 Hf at 2.17 to 2.69 Å and 5 O at 2.32 to 2.70 Å. One N lies on a 3-fold site of O, with 1 O at 1.46 Å, 1 Ta at 2.03 Å and 2 Hf at 2.17 to 2.21 Å. One Ta lies on a 7-fold site of Hf, with 7 O at 1.98 to 2.29 Å and 1 N at 2.03 Å.", "energy_eV": {"HSE06": 5410.778}, "of_which_Kumagai_Oba_correction_eV": 0, "nearest_atoms": ["O -0.47 -0.21 0.81", "N -0.32 0.91 -0.12", "Ta 0.78 -0.70 -0.69", "O -0.81 -1.82 -1.04", "O 1.45 -2.11 0.69", "O 0.10 -0.07 -2.57", "O 2.32 0.42 -1.60", "O 1.86 -2.17 -1.85", "Hf -2.19 1.99 -0.26", "Hf 0.32 1.48 1.92", "O 1.98 0.37 0.94", "O -1.00 0.28 3.01", "O -1.37 2.61 1.61", "O -1.35 -2.57 1.67", "Hf -2.47 -1.02 2.41", "O -0.94 3.44 -0.96", "O -3.20 0.43 0.99", "O -2.76 0.47 -1.64", "O 1.45 3.07 0.77"], "next_state_found": {"method": "HSE06", "higher_by_eV": {"HSE06": 0.04}, "net_spin_μB": 0, "structure": "One Ta lies on a 7-fold site of Hf, with 1 N at 2.02 Å and 7 O at 2.02 to 2.26 Å. One N lies on a 3-fold site of O, with 1 O at 1.44 Å, 1 Ta at 2.02 Å and 2 Hf at 2.16 to 2.24 Å. One O lies between the sites, with 1 N at 1.44 Å, 1 Ta at 2.02 Å, 6 O at 2.32 to 2.65 Å and 4 Hf at 2.46 to 2.90 Å."}}, {"method": "HSE06", "charge": -1, "stable_for_fermi_levels_eV": null, "net_spin_μB": 1, "structure": "One O lies between the sites, with 1 Ta at 2.04 Å, 1 N at 2.08 Å, 2 Hf at 2.24 to 2.31 Å and 7 O at 2.39 to 2.84 Å. One N lies 0.81 Å from a 3-fold site of O, with 1 Ta at 1.98 Å, 6 O at 2.08 to 2.67 Å and 2 Hf at 2.15 to 2.18 Å. One Ta lies on a 7-fold site of Hf, with 1 N at 1.98 Å and 7 O at 1.99 to 2.35 Å. Its largest moments, in μB, are 0.68 on N and 0.21 on O.", "energy_eV": {"HSE06": 5414.956}, "of_which_Kumagai_Oba_correction_eV": 0.079}, {"method": "HSE06", "charge": -2, "stable_for_fermi_levels_eV": [3.48, 5.3], "net_spin_μB": 0, "structure": "One O lies between the sites, with 1 Ta at 2.02 Å, 2 Hf at 2.12 to 2.26 Å, 4 O at 2.35 to 2.56 Å and 1 N at 2.39 Å. One N lies between the sites, with 1 Ta at 1.92 Å, 3 Hf at 2.21 to 2.42 Å and 6 O at 2.39 to 2.75 Å. One Ta lies 0.31 Å from a 7-fold site of Hf, with 1 N at 1.92 Å and 7 O at 1.99 to 2.58 Å. A 3-fold site of O is empty, 1.34 Å from the O, 1.10 Å from the N and 1.76 Å from the Ta.", "energy_eV": {"HSE06": 5417.747}, "of_which_Kumagai_Oba_correction_eV": 0.296, "nearest_atoms": ["O -0.24 -0.96 0.84", "N 0.65 0.40 -0.92", "Ta -0.66 0.96 0.37", "Hf 1.68 -1.31 0.01", "O 0.72 2.32 0.81", "O -0.28 0.76 2.44", "Hf -0.49 -0.98 -2.25", "O -1.55 2.51 -0.94", "Hf -1.24 -1.02 2.87", "O -2.50 0.06 1.34", "O -2.01 0.03 -1.20", "Hf 2.18 1.38 -2.51", "O 0.81 0.13 -3.32", "O 1.13 -2.15 -1.82", "O 0.91 -3.16 0.65", "O 3.17 0.03 -1.20", "O -2.07 -2.56 1.64", "O -2.04 2.73 1.64", "O 0.41 -2.14 3.29", "O -1.58 -2.61 -1.01", "O 1.22 3.06 -1.89", "O 2.58 0.05 1.42"], "next_state_found": {"method": "HSE06", "higher_by_eV": {"HSE06": 0.14}, "net_spin_μB": 0, "structure": "One O lies between the sites, with 3 Hf at 2.05 to 2.23 Å, 4 O at 2.39 to 2.63 Å and 1 N at 2.46 Å. One N lies between the sites, with 1 Ta at 1.92 Å, 3 Hf at 2.16 to 2.38 Å and 6 O at 2.40 to 2.71 Å. One Ta lies on a 7-fold site of Hf, with 1 N at 1.92 Å and 6 O at 1.95 to 2.34 Å. A 3-fold site of O is empty, 1.38 Å from the O, 1.12 Å from the N and 2.07 Å from the Ta."}}, {"method": "HSE06", "charge": -3, "stable_for_fermi_levels_eV": [5.3, 5.65], "net_spin_μB": 1, "structure": "One O lies between the sites, with 3 Hf at 2.04 to 2.19 Å, 4 O at 2.38 to 2.60 Å and 1 N at 2.51 Å. One N lies between the sites, with 1 Ta at 2.10 Å, 3 Hf at 2.12 to 2.24 Å and 6 O at 2.38 to 2.71 Å. One Ta lies on a 7-fold site of Hf, with 6 O at 1.98 to 2.32 Å and 1 N at 2.10 Å. A 3-fold site of O is empty, 1.41 Å from the O, 1.15 Å from the N and 2.14 Å from the Ta. Of the host's other atoms, these have drawn together: Hf–Hf from 3.91 to 3.28 Å. Its largest moments, in μB, are 0.65 on Ta.", "energy_eV": {"HSE06": 5423.042}, "of_which_Kumagai_Oba_correction_eV": 0.689, "nearest_atoms": ["O -0.24 -0.42 1.62", "N 0.57 0.85 -0.40", "Ta -0.51 -0.50 -1.58", "Hf 1.52 -0.76 0.64", "Hf -0.82 1.50 1.06", "O 1.02 -1.70 -1.20", "O 0.76 0.51 -2.75", "O -2.11 0.47 -0.60", "Hf -1.28 -0.53 3.54", "O -1.21 -2.04 -2.99", "Hf 2.03 1.78 -1.81", "O -1.71 0.51 -3.19", "O -1.62 -2.13 -0.36", "O -0.39 1.29 3.27", "O 0.85 -2.67 1.30", "O 3.11 0.50 -0.53", "O -2.61 0.50 2.03", "O -2.12 -2.09 2.27", "O 0.73 2.77 1.48", "O 0.36 -1.68 3.97", "O 1.16 3.52 -1.23", "O 2.52 0.52 2.08"], "next_state_found": {"method": "HSE06", "higher_by_eV": {"HSE06": 0.11}, "net_spin_μB": 1, "structure": "One O lies between the sites, with 2 Hf at 2.06 to 2.18 Å, 1 Ta at 2.09 Å, 4 O at 2.40 to 2.59 Å and 1 N at 2.45 Å. One N lies between the sites, with 1 Ta at 2.02 Å, 3 Hf at 2.14 to 2.26 Å and 5 O at 2.42 to 2.73 Å. One Ta lies 0.47 Å from a 7-fold site of Hf, with 1 N at 2.02 Å and 7 O at 2.07 to 2.73 Å. A 3-fold site of O is empty, 1.40 Å from the O, 1.12 Å from the N and 1.59 Å from the Ta. Its largest moments, in μB, are 0.64 on Ta."}}, {"method": "HSE06", "charge": -4, "stable_for_fermi_levels_eV": [5.65, 5.69], "net_spin_μB": 2, "structure": "One O lies between the sites, with 3 Hf at 2.05 to 2.17 Å, 4 O at 2.38 to 2.58 Å and 1 N at 2.51 Å. One Ta lies on a 7-fold site of Hf, with 6 O at 2.04 to 2.30 Å and 1 N at 2.21 Å. One N lies between the sites, with 3 Hf at 2.09 to 2.17 Å, 1 Ta at 2.21 Å and 4 O at 2.43 to 2.68 Å. A 3-fold site of O is empty, 1.42 Å from the O, 2.21 Å from the Ta and 1.15 Å from the N. Of the host's other atoms, these have drawn together: Hf–Hf from 3.91 to 3.26 Å. Its largest moments, in μB, are 1.19 on Ta.", "energy_eV": {"HSE06": 5428.689}, "of_which_Kumagai_Oba_correction_eV": 1.264, "nearest_atoms": ["O 0.23 -0.42 -1.62", "Ta 0.58 -0.52 1.61", "N -0.60 0.87 0.37", "Hf -1.52 -0.74 -0.61", "Hf 0.81 1.49 -1.06", "O -0.76 0.50 2.77", "O -1.09 -1.68 1.20", "Hf -1.99 1.74 1.78", "Hf 1.25 -0.53 -3.53", "O 2.16 0.50 0.52", "O 1.16 -2.08 3.04", "O 1.73 0.51 3.25", "O 1.60 -2.14 0.35", "O 0.36 1.29 -3.28", "O -0.87 -2.67 -1.30", "O -3.14 0.51 0.53", "O 2.60 0.48 -2.06", "O 2.08 -2.10 -2.26", "O -0.74 2.80 -1.49", "O -0.39 -1.67 -3.97", "O -1.18 3.53 1.22", "O -2.55 0.52 -2.08"], "next_state_found": {"method": "HSE06", "higher_by_eV": {"HSE06": 0.09}, "net_spin_μB": 0, "structure": "One O lies between the sites, with 3 Hf at 2.07 to 2.22 Å, 4 O at 2.39 to 2.60 Å and 1 N at 2.44 Å. One O lies between the sites, with 1 Ta at 1.96 Å, 3 Hf at 2.17 to 2.44 Å, 5 O at 2.29 to 2.78 Å and 1 N at 2.72 Å. One Ta lies 0.38 Å from a 7-fold site of Hf, with 6 O at 1.96 to 2.67 Å and 1 N at 1.99 Å. One N lies between the sites, with 1 Ta at 1.99 Å, 3 Hf at 2.15 to 2.17 Å and 6 O at 2.44 to 2.72 Å. A 3-fold site of O is empty, 4.16 Å from the O, 1.21 Å from the O and 1.68 Å from the Ta. A 3-fold site of O is empty, 1.38 Å from the O, 3.45 Å from the O and 2.21 Å from the Ta. The two empty sites are 2.79 Å apart."}}], "search": {"charges_tried": [-6, -5, -4, -3, -2, -1, 0, 1, 2, 3, 4, 5, 6, 7, 8], "r2SCAN_relaxations_in_the_small_cell": 1000, "r2SCAN_relaxations_in_the_main_cell": 116, "HSE06_relaxations": 66}, "host_crystal": {"lattice": "relaxed in r²SCAN", "primitive_cell_Å": ["5.1140 0.0000 -0.0063", "0.0000 5.1815 0.0000", "-0.8642 0.0000 5.2243"], "atoms_Å": ["Hf 0.8923 0.2168 1.5230", "Hf 3.3574 4.9648 3.6950", "Hf 3.7896 2.8075 1.0828", "Hf 0.4602 2.3740 4.1351", "O -0.1845 3.8465 2.7241", "O 4.4343 1.3350 2.4938", "O 4.0022 1.2557 5.1060", "O 0.2476 3.9258 0.1120", "O 1.6318 0.8613 3.4243", "O 2.6180 4.3202 1.7937", "O 2.1859 3.4521 4.4058", "O 2.0639 1.7294 0.8121"], "static_permittivity_in_r2SCAN_xx_yy_zz": [19.8, 18.3, 15.0], "supercells": {"small": {"atoms": 96, "nearest_image_Å": 10.6}, "main": {"atoms": 144, "nearest_image_Å": 12.4, "matrix": [[-1, 2, -1], [1, 2, 1], [2, -1, -1]], "k_point": [0.23, -0.23, -0.208]}, "large": {"atoms": 288, "nearest_image_Å": 15.9}}}, "notes_on_the_results": {"notes_with_values_in_HSE06_unless_they_name_another_method": ["Ta_Hf–N_i(-2) is metastable: in r²SCAN the same atoms are 0.43 eV lower as another defect, which isn't counted and wasn't itself searched. There: One O lies between the sites, with 3 Hf at 2.06 to 2.19 Å, 4 O at 2.34 to 2.60 Å and 1 N at 2.65 Å. One Ta lies on a 7-fold site of Hf, with 1 N at 1.95 Å and 6 O at 1.96 to 2.24 Å. One N lies on a 4-fold site of O, with 1 Ta at 1.95 Å, 3 Hf at 2.17 to 2.21 Å and 6 O at 2.46 to 2.75 Å. Of the host's other atoms, these have drawn together: Hf–O from 3.73 to 2.71 Å.", "Ta_Hf–N_i(-4) has another spin within 0.1 eV, so its spin is undecided.", "In r²SCAN, at some Fermi levels, the atoms of Ta_Hf–N_i are lower as another defect of charge -2, which isn't counted. There: One O lies between the sites, with 3 Hf at 2.06 to 2.19 Å, 4 O at 2.34 to 2.60 Å and 1 N at 2.65 Å. One Ta lies on a 7-fold site of Hf, with 1 N at 1.95 Å and 6 O at 1.96 to 2.24 Å. One N lies on a 4-fold site of O, with 1 Ta at 1.95 Å, 3 Hf at 2.17 to 2.21 Å and 6 O at 2.46 to 2.75 Å. Of the host's other atoms, these have drawn together: Hf–O from 3.73 to 2.71 Å.", "N_i(-3) is metastable: in r²SCAN the same atoms are 0.70 eV lower as another defect, which isn't counted and wasn't itself searched. There: One O lies between the sites, with 3 Hf at 2.05 to 2.20 Å and 5 O at 2.36 to 2.62 Å. One N lies on a 4-fold site of O, with 4 Hf at 2.08 to 2.23 Å and 2 O at 2.63 to 2.70 Å. Those two atoms are 3.03 Å apart. Of the host's other atoms, these have drawn together: O–Hf from 3.73 to 2.62 Å.", "N_i(-3) has more of the host's atoms off their sites than at -1, so its further carriers may be held by the rearranged host as much as by the defect.", "In r²SCAN, at some Fermi levels, the atoms of N_i are lower as another defect of charge -3, which isn't counted. There: One O lies between the sites, with 3 Hf at 2.05 to 2.20 Å and 5 O at 2.36 to 2.62 Å. One N lies on a 4-fold site of O, with 4 Hf at 2.08 to 2.23 Å and 2 O at 2.63 to 2.70 Å. Those two atoms are 3.03 Å apart. Of the host's other atoms, these have drawn together: O–Hf from 3.73 to 2.62 Å.", "In HSE06 the host traps a hole by itself, 0.10 eV from the band's edge, so a further one that a defect holds no more than 0.05 eV deeper isn't counted."]}, "run_times": ["search of many r²SCAN relaxations, four at a time, in the small cell, 20 runs (96 to 97 atoms): 2,141 to 6,421 s each on 16 vCPUs (AMD EPYC).", "r²SCAN relaxation, in the main cell, 117 runs: 79 to 727 s each on 8 vCPUs (AMD EPYC, Intel Xeon).", "HSE06 band edges, in the primitive cell (12 atoms): 17 s on 32 vCPUs (AMD EPYC).", "r²SCAN band edges, in the primitive cell, 2 runs (12 atoms): 8 to 42 s each on 32 vCPUs (AMD EPYC).", "HSE06 relaxation, in the main cell, 67 runs: 7 to 32 s each on one H100.", "r²SCAN relaxation, in the large cell: 94 s on 32 vCPUs (AMD EPYC).", "r²SCAN relaxation, in the large cell, 8 runs: 8 to 15 s each on one H100.", "PBE0 relaxation, in the main cell, 9 runs: 6 to 16 s each on one H100.", "PBE0 band edges, in the primitive cell (12 atoms): 15 s on 32 vCPUs (AMD EPYC)."]}